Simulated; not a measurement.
{"formula": "Sr2Ca6La", "space_group": "P-6m2", "property": "electric field gradients and quadrupole couplings", "method": {"name": "r²SCAN", "program": "dft", "known_error": "In our tests on 74 crystals, none a known magnet or with a U, 83 quadrupole couplings lay typically 10% from the measured ones, but small ones can be far off, and in four salts with nearly degenerate d orbitals Fe's Mössbauer splittings were mostly 1.6 to 3 times too large."}, "notes": ["The gradients are those of the magnetic state, whose order, uneven filling of the orbitals or slight distortion can give a site a gradient or an asymmetry that the structure's symmetry forbids.", "The remaining notes are on the crystal's structure and ground state.", "r²SCAN can give a metal moments that are too large, or that the real one lacks, and can choose the wrong order."], "caution": "Some of these results are doubtful; see the notes after them.", "values": {"sites": null}, "structure": {"cell": {"a": 3.981, "c": 30.014}, "sites": [["Sr", "2g", 0, 0, 0.326], ["Ca", "2g", 0, 0, 0.1049], ["Ca", "2h", "1/3", "2/3", 0.2123], ["Ca", "2h", "1/3", "2/3", 0.4381], ["La", "1c", "1/3", "2/3", 0]], "relaxed_in": "r²SCAN", "starting_structure": "a calculated one from the Alexandria database"}, "ground_state": {"method": "r²SCAN", "program": "dft", "energy_above_hull_meV_per_atom": 54, "magnetic_order": "antiferromagnetic"}, "notes_on_the_results": {"notes": ["The gradients are for atoms at rest. Vzz is the tensor's principal value of largest size, in 10²¹ V/m², and η its asymmetry. C_Q is the size of eQVzz/h, for ¹³⁹La, which has spin 7/2 and Q = +206 mb (Stone, IAEA, INDC(NDS)-0833, 2021). A site's number counts its element's sites in the structure's order. None is given as a value, since a gradient at La didn't settle.", "The gradient at La didn't settle, since its Vzz of about −0.45 changes by 0.94 on a coarser mesh of k-points.", "Vzz at other sites: Sr −3.32 to −0.75, Ca1 −0.21 to +0.01, Ca2 −0.28 to +0.46, Ca3 +0.25 to +0.72. Vzz at Sr, Ca2 and Ca3 is unsure, since it changes much with the k-points.", "At another element's site that isn't called unsure, a coarser mesh of k-points may change the gradient by up to a quarter, or by 0.04 × 10²¹ V/m² where it is small.", "The remaining notes are on the crystal's structure and ground state.", "In its magnetic order, a distortion shifts atoms by up to 0.08 Å, which is averaged out in the structure that is given."]}, "run_times": {"this_property": ["r²SCAN single point with electric field gradients, with its SCF unconverged, 2 runs (36 atoms, 169 k-points, spin-polarised): 14 to 32 min each on 16 vCPUs (AMD EPYC).", "r²SCAN single point with electric field gradients (36 atoms, 169 k-points, spin-polarised): 2.0 h on 32 vCPUs (AMD EPYC).", "r²SCAN single point with electric field gradients (36 atoms, 121 k-points, spin-polarised): 97 min on 16 vCPUs (AMD EPYC).", "Together these used 101 vCPU-hours."]}}